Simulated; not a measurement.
{"formula": "CaPt5Si3", "space_group": "Cmcm", "property": "band gap", "method": {"name": "HSE06, without phonons or spin–orbit coupling", "program": "dft", "known_error": "In our tests HSE06 closed several narrow gaps, of up to 0.3 eV, and an optical one of 0.75 eV. A zero can also be false where the real crystal has a lower symmetry."}, "values": {"band_gap_eV": 0.0, "band_gap_with_spin_orbit_eV": null}, "structure": {"cell": {"a": 3.916, "b": 12.455, "c": 12.648}, "sites": [["Ca", "4c", 0, 0.1521, 0.25], ["Pt", "4a", 0, 0, 0], ["Pt", "8f", 0, 0.208, 0.5786], ["Pt", "8f", 0, 0.449, 0.1446], ["Si", "4c", 0, 0.8839, 0.25], ["Si", "8f", 0, 0.386, 0.5407]], "relaxed_in": "r²SCAN", "starting_structure": "a calculated one from the Alexandria database"}, "ground_state": {"method": "r²SCAN", "program": "dft", "energy_above_hull_meV_per_atom": 81, "band_gap_eV": 0.0, "band_gap_with_spin_orbit_eV": 0.0, "magnetic_order": "none"}, "notes_on_the_results": {"notes": ["HSE06 with spin–orbit coupling wasn't run, since so plain a metal would have no gap with it either."]}, "run_times": {"this_property": ["HSE06 single point with band energies (18 atoms, 96 k-points, bands at 10 k-points): 55 s on 32 vCPUs (Intel Xeon)."]}}